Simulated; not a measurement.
{"formula": "YCu3Zn2", "space_group": "P6/mmm", "property": "plasma frequency and Fermi velocity", "method": {"name": "r²SCAN", "program": "The DFT code and BoltzTraP2 26.3.1", "known_error": "In our tests on 28 metals, its plasma frequencies missed the measured ones by 13% in the median and were mostly too high, most of all in the magnets Fe and FeSn, at 1.7 and 2.6 times the measured."}, "notes": ["BoltzTraP2 interpolated the bands from 189 irreducible k-points. The sums over the Fermi surface are at 300 K, without spin–orbit coupling. The plasma frequency is Drude's, unscreened. All electrons are taken to have one mean free path λ, which isn't calculated. Correlations that make electrons heavier are left out."], "caution": "The crystal's structure or ground state is in some doubt; see the notes after the results.", "structure": {"cell": {"a": 5.151, "c": 4.008}, "sites": [["Y", "1a", 0, 0, 0], ["Cu", "3g", 0.5, 0, 0.5], ["Zn", "2c", "1/3", "2/3", 0]], "relaxed_in": "r²SCAN", "starting_structure": "a calculated one from the Alexandria database"}, "values": {"plasma_frequency_eV": 5.82, "rms_fermi_velocity_1e5_m_per_s": 6.14, "resistivity_times_mean_free_path_1e-16_ohm_m2": 9.55, "lowest_plasma_frequency_eV": 4.95, "highest_plasma_frequency_eV": 7.26, "resistivity_times_mean_free_path_along_best_axis_1e-16_ohm_m2": 6.56, "resistivity_times_mean_free_path_along_worst_axis_1e-16_ohm_m2": 12.4}, "ground_state": {"method": "r²SCAN", "program": "dft", "energy_above_hull_meV_per_atom": 38, "magnetic_order": "none"}, "notes_on_the_results": {"notes": ["The plasma frequency is 4.95 eV in the ab plane and 7.26 along c, with a root mean square of 5.82. On their own k-mesh, these sums have 0.53 states per eV and atom at the Fermi level.", "The resistivity times λ is 12.4 × 10⁻¹⁶ Ω m² in the ab plane and 6.56 along c, with a harmonic mean of 9.55.", "The remaining notes are on the crystal's structure and ground state.", "Another structure of this formula, one built by analogy with a form of CeCu₃Al₂, in space group Cmmm, lies 38 meV per atom below the crystal."]}, "run_times": {"this_property": ["r²SCAN single point with band energies, 3 runs (6 atoms, 640 k-points): from 16 s (bands at 189 k-points) to 38 s (bands at 320 k-points) on 4 vCPUs (Intel Xeon), summing to 72 s.", "BoltzTraP2, band interpolation and Boltzmann transport, 2 runs (6 atoms, 5 bands): 9 s (84 irreducible k-points) and 9 s (189 irreducible k-points) on 4 vCPUs (AMD EPYC).", "Together these used 6.0 vCPU-minutes."]}}